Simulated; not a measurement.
{"formula": "Sr2Zn3O5", "space_group": "Immm", "property": "orbital make-up of the electronic states", "method": {"name": "r²SCAN, with Löwdin's projections of the states", "program": "our DFT code", "known_error": "In our tests on 61 crystals, our DFT code and VASP agreed within 0.05 eV on a centre and 1 point on a share nine times in ten, but another choice of orbitals often changes a share by 10 to 60% of itself, and typically moves a centre by 0.1 eV, or by 0.3 for an early metal's d and 0.7 for a metal's p."}, "notes": ["Our DFT code projects the states on free atoms' orbitals, made orthogonal by Löwdin's method, and our own script averages over energy, so counts and shares are approximate.", "A shell's centre is the mean energy of the middle 80% of its filled states, over all its element's atoms, and its marks are the means around their 10% and 90% points. Its count includes its share of the bonds, so a formally empty shell has one too.", "What a shell has below the lowest energy that is counted, as in the 2s bands of N, O and F, is left out, so its count can be short.", "In our tests against measurement (in arXiv:1505.05245 and arXiv:2007.11150), r²SCAN put the d states of Zn and Cd 1.6 to 3.2 eV too high.", "Energies are from the valence-band top, and states are counted down to −12 eV, or −17 for Zn 3d. A shell may have gaps between its marks, so its centre is a mean and needn't be a level. Weight in a distant band can pull a mark far out, and the centre too.", "The shares of the highest filled and the lowest empty state are means over any states that are degenerate with them. Those within 0.3 eV can differ, since a flatter band nearby can outweigh that state.", "The empty d shell of Sr is projected on for the shares, and not for the counts.", "The d shell of Sr is wide enough to take in part of the neighbours' states, so its weight in the filled states can be too high.", "The remaining notes are on the crystal's structure and ground state.", "The gap of an oxide of Zn, Cd, In or tetravalent Sn in r²SCAN is often half the real one."], "caution": "Some of these results are doubtful; see the notes after them.", "structure": {"cell": {"a": 3.361, "b": 4.2, "c": 18.297}, "sites": [["Sr", "4i", 0, 0, 0.3932], ["Zn", "2a", 0, 0, 0], ["Zn", "4i", 0, 0, 0.2146], ["O", "2d", 0.5, 0, 0.5], ["O", "4i", 0, 0, 0.1061], ["O", "4j", 0.5, 0, 0.2777]], "relaxed_in": "r²SCAN", "starting_structure": "a calculated one from the Open Quantum Materials Database"}, "values": {"filled_shells": {"Zn 3d": {"electrons_per_atom": 9.9, "centre_eV": -5.71, "lower_mark_eV": -6.6, "upper_mark_eV": -3.5}, "O 2p": {"electrons_per_atom": 5.4, "centre_eV": -2.88, "lower_mark_eV": -6.2, "upper_mark_eV": -1.2}}, "shares_within_0.3_eV_of_the_valence_band_top_percent": {"O 2p": 77, "Zn 3d": 20, "Sr 4d": 1, "the rest": 2}, "shares_within_0.3_eV_of_the_conduction_band_bottom_percent": {"O 2p": 13, "Sr 4d": 12, "Zn 3d": 3, "the rest": 71}, "shares_of_the_highest_filled_state_percent": {"O 2p": 78, "Zn 3d": 20, "the rest": 1}, "shares_of_the_lowest_empty_state_percent": {"Sr 4d": 11, "O 2p": 9, "Zn 3d": 3, "the rest": 77}}, "ground_state": {"method": "r²SCAN", "program": "our DFT code", "energy_above_hull_meV_per_atom": 82, "magnetic_order": "none"}, "notes_on_the_results": {"notes": ["The rest of the states lies in shells that aren't named, such as most elements' outer s, or in no orbital, as between the atoms. At the conduction-band bottom it is so large that the named shells are a poor description. Most metals' empty p shells aren't projected on, so their neighbours' counts and shares take in part of that weight."]}, "run_times": {"this_property": ["Our DFT code, r²SCAN single point with density of states, 2 runs (10 atoms, 9×9×9 k-mesh, 17×17×17 k-mesh for the density of states): 18 to 29 s each on 16 vCPUs (AMD EPYC).", "Of these, the runs added for the analysis of the shells (methods run: r²SCAN) used 4.8 vCPU-minutes.", "Of these, the runs added for the analysis of the band edges (methods run: r²SCAN) used 7.7 vCPU-minutes.", "A calculation may also rest on runs that weren't added for it."]}}